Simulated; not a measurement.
{"formula": "BaTcO4Cl", "space_group": "C2/m", "property": "effective masses", "method": {"name": "r²SCAN without spin–orbit coupling or phonons, as the bare bands' conductivity masses, averaged over each edge's carriers at 300 K", "program": "The DFT code and BoltzTraP2 26.3.1"}, "notes": ["A carrier's mass is the harmonic mean over directions.", "The distance to the next band is the least at one k-point, among the states within 0.1 eV of the edge.", "A density-of-states mass gives the effective density of states at 300 K, and can lie under the conductivity mass where a band isn't parabolic.", "Values are capped at 50 mₑ. A heavier mass is only rough, and the interpolation's noise can make it far too light.", "Coordinates of k are in the reciprocal axes of the conventional cell.", "The remaining notes are on the crystal's structure and ground state.", "The gap in r²SCAN is typically 20 to 30% too narrow, by our tests."], "caution": "Some of these results are doubtful; see the notes after them.", "structure": {"cell": {"a": 10.938, "b": 8.189, "c": 7.482, "beta": 103.16}, "sites": [["Ba", "4i", 0.2121, 0, 0.1394], ["Tc", "4i", 0.3674, 0, 0.7471], ["O", "4i", 0.2971, 0, 0.5193], ["O", "4i", 0.4738, 0, 0.2286], ["O", "8j", 0.1746, 0.3312, 0.1434], ["Cl", "4i", 0.0386, 0, 0.7645]], "relaxed_in": "r²SCAN", "starting_structure": "a calculated one from the Alexandria database"}, "values": {"electron_mass_mₑ": 5.8, "electron_masses_by_direction_mₑ": {"normal to the ab plane": 3.7, "along a": 7.1, "along b": 9.6}, "electron_density_of_states_mass_mₑ": 5.2, "effective_density_of_conduction_states_at_300_K_per_cm3": 3e+20, "conduction_bottom_at": "zone-boundary point k = (0, 0, 0.5)", "distance_to_the_next_conduction_band_eV": 0.02, "hole_mass_mₑ": 3.3, "hole_masses_by_direction_mₑ": {"along c": 1.1, "normal to the bc plane": "over 50", "along b": "over 50"}, "hole_density_of_states_mass_mₑ": 11, "effective_density_of_valence_states_at_300_K_per_cm3": 9.4e+20, "valence_top_at": "zone-boundary point k = (1, 0, 0)", "distance_to_the_next_valence_band_eV": 0.15}, "ground_state": {"method": "r²SCAN", "program": "dft", "energy_above_hull_meV_per_atom": 47, "magnetic_order": "none"}, "notes_on_the_results": {"notes": ["Holes, whose edge lies at the zone-boundary point k = (1, 0, 0): 1.12 mₑ along c, 450 normal to the bc plane and 4400 along b, with a harmonic mean of 3.34. Their density-of-states mass, with all bands and valleys, is 11.2 mₑ. At the edge's own wavevector, the next band lies 0.26 eV lower. Among the states within 0.1 eV of the edge, that vertical distance falls to about 0.15 eV."], "on_the_method": {"known_error": "We have no test on bands as narrow as its electrons' and holes', whose masses depend strongly on the functional, and whose real carriers often hop as small polarons."}}, "run_times": {"this_property": ["r²SCAN single point with band energies, 5 runs (14 atoms, 30 k-points): from 8 s (bands at 55 k-points) to 39 s (bands at 298 k-points) on 16 vCPUs (Intel Xeon), summing to 2.2 min.", "BoltzTraP2, band interpolation and Boltzmann transport (14 atoms, 8 bands, 574 irreducible k-points): 5 s on 4 vCPUs (AMD EPYC).", "Together these used 35 vCPU-minutes."]}}